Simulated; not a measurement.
{"formula": "AgGa6Al3", "space_group": "Cmc2_1", "property": "Bader charges", "method": {"name": "r²SCAN, with Bader's analysis of the density", "program": "our DFT code", "known_error": "In our tests on over 100 crystals, our DFT code's and VASP's mean charges of an element differed by 0.01 e in the median, and by about 0.3 e at most, in perchlorates, where our DFT code's match a calculation with all the electrons."}, "notes": ["Sites are numbered by element in the order of the structure's list, and are given only where an element's atoms differ by 0.05 e or more.", "A Bader charge is not an oxidation state: in a salt it's usually smaller, and in an alloy it also counts how the atoms share the space.", "Our own script averages the atoms' charges, and gives any maximum of the density on a bond between two like atoms of a non-metal or metalloid to those atoms.", "Electrons between the atoms, as in an electride, count as an atom's unless the density has a maximum there."], "values": {"mean_charges_e": {"Ag": -0.56, "Ga": -0.39, "Al": 0.97}, "charges_of_unlike_sites_e": {"Ga1": -0.23, "Ga2": -0.49, "Ga3": -0.66, "Ga4": -0.15, "Al1": 1.19, "Al2": 0.86}, "mean_basin_volumes_Å3": {"Ag": 22.7, "Ga": 21.0, "Al": 13.2}}, "structure": {"cell": {"a": 8.355, "b": 14.692, "c": 6.135}, "sites": [["Ag", "4a", 0, 0.1738, 0], ["Ga", "4a", 0, 0.0326, 0.3037], ["Ga", "4a", 0, 0.2379, 0.3934], ["Ga", "8b", 0.1765, 0.4786, 0.8391], ["Ga", "8b", 0.203, 0.2934, 0.7883], ["Al", "4a", 0, 0.3984, 0.5362], ["Al", "8b", 0.1673, 0.1165, 0.6517]], "relaxed_in": "r²SCAN", "starting_structure": "a calculated one from the Alexandria database"}, "ground_state": {"method": "r²SCAN", "program": "our DFT code", "energy_above_hull_meV_per_atom": 120, "magnetic_order": "none"}, "run_times": {"this_property": ["Our DFT code, r²SCAN single point with Bader charges (20 atoms, 252 k-points): 50 s on 16 vCPUs (Intel Xeon)."]}}